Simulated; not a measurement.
{"formula": "Li2ZrF6", "space_group": "P-31m", "property": "the electronic and static permittivities, Born charges and optical vibrations at Γ", "method": {"name": "the dielectric response, starting from the crystal as relaxed in PBEsol", "program": "our DFT code", "run_in": "PBEsol", "as_run": ["Our DFT code calculated the response to a field and the vibrations at Γ by perturbation theory in PBEsol, for the relaxed crystal."], "by_quantity": ["birefringence: PBEsol, of the electrons alone, at long wavelengths; in size", "refractive index: PBEsol, of the electrons alone, at long wavelengths"], "in_general": "Perturbation theory gives the electronic permittivity and, except in most magnets, the Born charges. Where it can't take the ground state's functional, another stands in. Harmonic vibrations give the ions' part. Against measurements, r²SCAN's electronic permittivity was typically 5% off (HSE06's 2%), at worst 31% high or 66% low, and the top frequency 3%. Across 120 crystals, r²SCAN's static permittivity was typically 4% off below 20, and 21% above. Our DFT code gives the electrons' response and force constants. A repeat uses VASP. Our own scripts take slopes where runs give only forces or Berry phases, impose symmetry and sum rules, find the modes, and apply Gonze and Lee's formulas."}, "notes": ["Our DFT code calculated the response to a field and the vibrations at Γ by perturbation theory in PBEsol, for the relaxed crystal."], "values": {"electronic_permittivity": 2.37, "static_permittivity": 9.8, "refractive_index": 1.54, "birefringence": 0.011, "lowest_optical_vibration_at_Γ_in_cm⁻¹": 161, "highest_vibration_at_Γ_without_the_longitudinal_shift_in_cm⁻¹": 571, "highest_vibration_at_Γ_with_the_longitudinal_shift_in_cm⁻¹": 620}, "structure": {"cell": {"a": 4.978, "c": 4.638}, "sites": [["Li", "2c", "1/3", "2/3", 0], ["Zr", "1b", 0, 0, 0.5], ["F", "6k", 0.328, 0, 0.244]], "relaxed_in": "PBEsol", "starting_structure": "a measured one from the Crystallography Open Database"}, "notes_on_the_results": {"notes": ["Electronic permittivity ε∞, with the ions held: 2.36 in the plane of a and b and 2.39 along c, with a mean of 2.37. Well below the gap and above the vibrations, the mean gives a refractive index of 1.540, and the birefringence is 0.011, with the higher index for a field along c.", "Born charges in e, as means over directions: Li +1.21, Zr +4.54, F −1.16 (principal values −1.97, −0.77 and −0.73).", "Static permittivity, with the ions free and the cell held: 9.00 in the plane of a and b and 11.5 along c, with a mean of 9.84. Of the 7.47 that the ions add to the mean, 2.14 comes from the vibration at 295 cm⁻¹ (kinetic energy 91% Li), 1.58 from that at 162 cm⁻¹ (69% F and 29% Zr) and 1.41 from that at 172 cm⁻¹ (77% F and 23% Zr). The polar vibrations' mean frequency, weighted by what each adds and taken over inverse squares, is 221 cm⁻¹.", "Optical vibrations at Γ, without the longitudinal shift, in cm⁻¹: 161 (×2), 162*, 172* (×2), 194, 228* (×2), 239 (×2), 255, 258, 288, 295* (×2), 316*, 367 (×2), 445* (×2), 472 (×2), 487*, 571. Those marked * are infrared-active. The lowest one's kinetic energy is 100% F, and the highest one's 100% F. With the field that a long polar wave brings, the highest frequency in any direction is 620 cm⁻¹, and that vibration's kinetic energy is 60% F, 25% Zr and 15% Li."]}, "run_times": {"this_calculation": ["Our DFT code, PBEsol DFPT Γ-point phonons, permittivity and Born charges with their ground state (9 atoms, 5×5×5 k-mesh, 5×5×5 k-mesh for the density and further k-points of its own for the field's response): 11 s on 4 vCPUs (AMD EPYC)."]}}